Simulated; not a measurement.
{"property": "formation energy and charge levels of a defect in a 2D semiconductor or insulator", "host": "monolayer HfS₂ (1T)", "formula": "HfS2", "defect": "P on a site of S beside a vacancy on a site of S across the layer", "symbol": "P_S–v_S(across)", "series": ["Atoms on a site of S, beside a vacancy on a site of S across the layer, in monolayer HfS₂, with what is put in changing", "Monolayers with P on the site of an anion beside a vacancy on the site of an anion across the layer, with the host changing"], "method": "Plane-wave PAW DFT in our DFT code, on a free-standing monolayer that repeats only in its plane, with no symmetry and no vibrations. r²SCAN+rVV10 made 64 rough relaxations in a cell of 36 sites at one k-point, from different sites, remade bonds, random moves and net spins, and from the lowest neutral shapes among 120 relaxations in a learned potential. The search had no starts from the learned potential PET-MAD. In 3,051 other cases its starts gave a neutral form over 0.1 eV (4% of a typical gap) below the other first starts' in 1.0%, and such a form of another defect in 2.4%. That test covered only neutral states. r²SCAN+rVV10 relaxed the lowest few at each charge in the main cell of 108 sites at Γ, and HSE06, which has no dispersion here, relaxed the lowest few of those, and each charge's shape at the next. r²SCAN+rVV10 also tried HSE06's lowest. rev-vdW-DF2 relaxed only r²SCAN+rVV10's lowest, or failing that HSE06's. Each of these three functionals has its own lattice, which is held. Forces were brought under 0.025 eV/Å. The charges from −2 to +2 were tried. The screened hybrid is a single point on HSE06's structure. It is r²SCAN with a share of exact exchange that follows the sheet's calculated screening, from 10% at short range to 100% at long range. Spin–orbit coupling is only in the values that name it, which are single points with any moment along the normal. Each listed charge's lowest state in the main cell was tested by our DFT code's search for lower electronic states. A charged cell is corrected to a lone defect by our own form of the dielectric-slab correction (after Komsa and others, Phys. Rev. X 4, 031044), with r²SCAN+rVV10's static polarisabilities and the far atoms' potentials.", "lab_check_and_known_error": "This kind missed its lab check for levels, sites and ionisation energies, and passed it for the type of doping. The levels were measured by tunnelling in Mo and W dichalcogenides on substrates, while these sheets are free, and are themselves uncertain by 0.1 to 0.35 eV. With spin–orbit shifts added, HSE06's one-electron levels missed 21 measured depths by 0.30 eV on average (14% of the gap, against a mark of 10%), mostly by being shallower, and ordered 87% of clearly different pairs rightly. Its charge transition levels missed 12 by 0.29 eV (15%), the screened hybrid's by 0.27 (14%), and both ordered only 55% rightly. HSE06 had the measured type of doping in 24 of 26 cases, and the site, shape or spin in 10 of 14, some of them measured on thicker crystals, and two hosts' ionisation energies missed by 3% on average. Before doubtful measurements were set aside those were 25 of 29, 10 of 15 and, for three hosts, 6%. No formation energy was checked against a measurement. In r²SCAN+rVV10, and mostly in Mo and W dichalcogenides, a cell about twice as large moved formation energies and levels by 0.02 eV on average (under 1% of the mean energy or gap), though a shallow carrier's can move by 0.2. In that functional VASP repeated 49 formation energies to 0.02 eV on average (0.7% of their mean size), and 99 levels to under 0.01 eV (0.3% of the gap). In 59 cases from across this kind, a search with three times the starts found an HSE06 state that was over 0.1 eV lower (4% of a typical gap) at 10 of 195 charges, by up to 0.85 eV, though at none in a Mo or W dichalcogenide.", "definitions": "A defect counts as named while its guests stay near their sites and no other atom leaves its own by most of a bond. Other defects of the same atoms, such as swaps, weren't searched in full. Charge transition levels are thermodynamic, between the lowest shapes and spins found at each charge, and include the weakly screened energy of charging a sheet in vacuum. Of the band gaps, only the screened hybrid's and G₀W₀'s have that energy too, so a level just beyond another method's edge (a negative depth) can be inside a free sheet's gap. The screened hybrid's depths can be a few tenths of an eV too large, as its gap is mostly wider than G₀W₀'s and lacks spin–orbit coupling. A substrate or a dielectric would narrow the gap, and make donors and acceptors shallower. A carrier spreads over the cell if its mean weight on the outer half of the atoms is over 60% of that on all. A charge that is only such a carrier isn't counted, and a method that doesn't hold a charge has no value for its levels. A defect that is positive at mid-gap acts as a donor, and one that is negative as an acceptor, while a neutral one may still be a deep trap. There two charges are given where a level lies within 0.1 eV, and a neutral defect's spread carrier counts as given up. The screening length is 2π times the in-plane polarisability. One-electron levels are Kohn–Sham eigenvalues above that method's valence band, aligned by the far atoms with no charge correction. They're among the ten bands on either side of the last filled one, less those that spread over the cell. Without spin or spin–orbit coupling each holds two electrons. HSE06's solid reservoirs have r²SCAN+rVV10's cells, which are scaled to its own minimum unless they hold layers, chains or molecules. In a limit that is rich in one of the host's elements, the monolayer sets the other's, and no further compound is considered. A method in which the monolayer is unstable against its elements has no such limits. Heights count from the bent sheet, and nearest atoms are in Å from the defect's middle, with z along the normal. Moments are Hirshfeld's. A small v is a vacancy.", "notes": ["At the charge -2, r²SCAN+rVV10 didn't hold a further electron at the defect.", "In the screened hybrid the charge -1 is stable over less than 0.15 eV, which is within the method's error."], "host_values": {"lattice_constants_Å": {"HSE06": [3.649], "r²SCAN+rVV10": [3.633], "rev-vdW-DF2": [3.629]}, "bonds_in_HSE06_Å": {"Hf–S": [2.55]}, "band_gap_eV": {"HSE06": 2.18, "screened hybrid": 3.05, "r²SCAN+rVV10": 1.63, "rev-vdW-DF2": 1.22, "r²SCAN+rVV10 with spin–orbit coupling": 1.56, "G₀W₀ from r²SCAN, on HSE06's structure": 3.04}, "valence_band_from_the_vacuum_eV": {"HSE06": -7.06, "screened hybrid": -7.5, "r²SCAN+rVV10": -6.71, "rev-vdW-DF2": -6.52, "r²SCAN+rVV10 with spin–orbit coupling": -6.64}, "static_screening_length_in_r²SCAN+rVV10_Å": 101.8, "carriers_trapped_by_the_perfect_sheet": {"about": "In the same cells and methods, the sheet with no defect was searched for a pair of holes or of electrons that traps itself, from joined atoms and broken bonds, and in HSE06 for a single carrier, from a few distortions. A positive depth means that they are lower trapped than in the band, and a negative one that the state is metastable. No barrier to trapping was calculated, and none of this was checked against a measurement.", "states": [{"carriers": "two holes", "structure_in_HSE06": "Of the host's atoms, these have drawn together: S–S from 3.65 to 2.09 Å. Of the host's atoms, these have drawn apart: Hf–S from 2.55 to 3.66 Å (×2). The sheet bends by 0.2 Å across the cell.", "transition": "(+2/0)", "above_the_valence_band_eV": {"HSE06": -0.27, "screened hybrid": 0.06, "r²SCAN+rVV10": -0.7}}]}, "formation_energy_eV_per_formula_unit": {"HSE06": -5.32, "r²SCAN+rVV10": -5.21, "rev-vdW-DF2": -4.72}}, "formation_energy_when_neutral_eV": {"caution": "Some of these results are doubtful; see the notes after them.", "from black P and α-S": {"HSE06": 5.48, "r²SCAN+rVV10": 5.54, "rev-vdW-DF2": 4.97}, "on the two limits": "They are lower bounds, since a guest's own compounds with the host's elements may form first, which can raise them by several eV.", "Hf-rich, with P from black P": {"HSE06": 0.16, "r²SCAN+rVV10": 0.33, "rev-vdW-DF2": 0.25}, "S-rich, with P from black P": {"HSE06": 5.48, "r²SCAN+rVV10": 5.54, "rev-vdW-DF2": 4.97}, "notes_on_the_results": {"caution": ["A carrier spreads over the cell, so this value depends on the cell's size. In r²SCAN+rVV10 it moves by +0.14 eV from Γ to the zone's boundary."]}}, "energy_to_part_it_into_its_two_neutral_defects_eV": {"HSE06": 1.67, "r²SCAN+rVV10": 1.48, "rev-vdW-DF2": 1.21}, "charge_with_the_Fermi_level_at_mid_gap": {"HSE06": "+1", "screened hybrid": "+1", "r²SCAN+rVV10": "+1", "rev-vdW-DF2": "+1"}, "charges_stable_within_the_gap": {"HSE06": [1, 0], "screened hybrid": [2, 1, 0, -1]}, "charge_transition_levels": [{"transition": "(+2/+1)", "from_the_vacuum_eV": {"HSE06": -7.08, "screened hybrid": -7.1, "r²SCAN+rVV10": -7.06, "rev-vdW-DF2": -7.03, "r²SCAN+rVV10 with spin–orbit coupling": -7.06}, "above_the_valence_band_eV": {"HSE06": -0.02, "screened hybrid": 0.4, "r²SCAN+rVV10": -0.35, "rev-vdW-DF2": -0.51, "r²SCAN+rVV10 with spin–orbit coupling": -0.42}, "below_the_conduction_band_eV": {"HSE06": 2.2, "screened hybrid": 2.66, "r²SCAN+rVV10": 1.98, "rev-vdW-DF2": 1.73, "r²SCAN+rVV10 with spin–orbit coupling": 1.98}}, {"transition": "(+1/0)", "caution": "Some of these results are doubtful; see the notes after them.", "from_the_vacuum_eV": {"HSE06": -5.14, "screened hybrid": -5.12, "r²SCAN+rVV10": -5.31, "rev-vdW-DF2": -5.52, "r²SCAN+rVV10 with spin–orbit coupling": -5.3}, "above_the_valence_band_eV": {"HSE06": 1.91, "screened hybrid": 2.38, "r²SCAN+rVV10": 1.4, "rev-vdW-DF2": 1.0, "r²SCAN+rVV10 with spin–orbit coupling": 1.34}, "below_the_conduction_band_eV": {"HSE06": 0.27, "screened hybrid": 0.68, "r²SCAN+rVV10": 0.23, "rev-vdW-DF2": 0.22, "r²SCAN+rVV10 with spin–orbit coupling": 0.23}, "notes_on_the_results": {"caution": ["A carrier spreads over the cell, so this is a shallow, band-like level whose depth is mostly set by the cell's size, above all in the screened hybrid. In r²SCAN+rVV10 it moves by +0.08 eV from Γ to the zone's boundary."]}}, {"transition": "(0/-1)", "caution": "Some of these results are doubtful; see the notes after them.", "from_the_vacuum_eV": {"HSE06": -4.38, "screened hybrid": -4.47}, "above_the_valence_band_eV": {"HSE06": 2.68, "screened hybrid": 3.03}, "below_the_conduction_band_eV": {"HSE06": -0.5, "screened hybrid": 0.03}, "notes_on_the_results": {"caution": ["A carrier spreads over the cell at one of the two charges, so this value depends on the cell's size."]}}], "agreement_of_the_methods": "HSE06, r²SCAN+rVV10 and rev-vdW-DF2 agree on the sign of the formation energy from the elements, and span 0.57 eV, or 10% of the largest. HSE06, screened hybrid, r²SCAN+rVV10 and rev-vdW-DF2 agree on its charge at mid-gap. From the vacuum, the 4 functionals' (+2/+1) levels span 0.07 eV, or 3% of HSE06's gap. From the vacuum, the 4 functionals' (+1/0) levels span 0.40 eV, or 18% of HSE06's gap. From the vacuum, the 2 functionals' (0/-1) levels span 0.09 eV, or 4% of HSE06's gap.", "states": [{"charge": 2, "method": "HSE06", "net_spin_μB": 1, "structure": "One P lies 0.13 Å inwards and 0.12 Å sideways from a site of S, with 3 Hf at 2.55 (×2) and 2.64 Å. A site of S is empty, and around it Hf–Hf is 4.18 (×2) and 4.33 Å, against 3.65 Å in the perfect sheet. The two sites are 3.56 Å apart. The sheet bends by 0.3 Å across the cell.", "largest_moments_μB": ["P 0.58", "S 0.08", "S 0.08", "Hf 0.07"], "Bader_charges_e": ["P -1.05"], "one_electron_levels_in_the_gap_eV": {"HSE06": ["1.22: down, empty, 46% on P, 31% on S, 23% on Hf"], "r²SCAN+rVV10 with spin–orbit coupling": ["0.54: empty"]}, "charge_correction_eV": 1.9, "nearest_atoms": ["P -0.86 0.50 1.52", "Hf -2.86 1.65 0.24", "Hf -1.23 -1.79 0.45", "Hf 0.93 1.96 0.45", "Hf 2.95 -1.70 0.47", "S -2.68 -0.52 -1.14", "S -0.89 2.58 -1.14", "S 2.66 0.54 1.59", "S 0.86 -2.58 1.59", "S 2.68 -3.53 -1.20", "S 4.40 -0.55 -1.20", "S 2.63 2.63 -1.25", "S -0.96 -3.59 -1.25", "S -2.80 3.79 1.58", "S -4.68 0.53 1.58", "S 0.89 3.97 1.68", "S -2.99 -2.76 1.68"]}, {"charge": 1, "method": "HSE06", "net_spin_μB": 0, "structure": "One P lies 0.07 Å outwards and 0.07 Å sideways from a site of S, with 3 Hf at 2.50 (×2) and 2.53 Å. A site of S is empty, and around it Hf–Hf is 4.08 and 4.18 (×2) Å, against 3.65 Å in the perfect sheet. The two sites are 3.55 Å apart. The sheet bends by 0.2 Å across the cell.", "Bader_charges_e": ["P -1.35"], "one_electron_levels_in_the_gap_eV": {"HSE06": ["0.10: filled, 55% on S, 31% on P, 14% on Hf"], "r²SCAN+rVV10 with spin–orbit coupling": ["0.02 (×2): filled"]}, "charge_correction_eV": 0.48, "nearest_atoms": ["P -0.88 0.51 1.73", "Hf -2.68 1.55 0.27", "Hf -1.20 -1.66 0.53", "Hf 0.84 1.87 0.53", "Hf 2.98 -1.72 0.46", "S -0.85 2.61 -1.17", "S -2.68 -0.57 -1.17", "S 2.59 2.59 -1.20", "S -0.95 -3.54 -1.19", "S 4.43 -0.58 -1.22", "S 2.71 -3.55 -1.22", "S 0.91 -2.59 1.59", "S 2.70 0.50 1.59", "S -2.79 3.77 1.56", "S -4.66 0.53 1.56", "S 0.88 3.94 1.70", "S -2.97 -2.73 1.71"]}, {"charge": 0, "method": "HSE06", "net_spin_μB": 1, "structure": "One P lies 0.06 Å outwards and 0.07 Å sideways from a site of S, with 3 Hf at 2.50 (×2) and 2.54 Å. A site of S is empty, and around it Hf–Hf is 4.08 and 4.18 (×2) Å, against 3.65 Å in the perfect sheet. The two sites are 3.55 Å apart. The sheet bends by 0.2 Å across the cell.", "Bader_charges_e": ["P -1.36"], "electrons_spread_over_the_cell": 1, "one_electron_levels_in_the_gap_eV": {"HSE06": ["0.07: up, filled, 57% on S, 29% on P, 14% on Hf", "0.07: down, filled, 57% on S, 29% on P, 14% on Hf"], "r²SCAN+rVV10 with spin–orbit coupling": []}, "nearest_atoms": ["P -0.88 0.51 1.72", "Hf -2.68 1.55 0.26", "Hf -1.20 -1.66 0.52", "Hf 0.84 1.87 0.52", "Hf 2.98 -1.72 0.45", "S -0.85 2.61 -1.18", "S -2.69 -0.57 -1.18", "S 2.59 2.59 -1.20", "S -0.95 -3.54 -1.20", "S 2.71 -3.55 -1.23", "S 4.43 -0.57 -1.23", "S 0.91 -2.59 1.58", "S 2.70 0.50 1.58", "S -2.79 3.77 1.55", "S -4.66 0.53 1.55", "S -2.97 -2.73 1.71", "S 0.88 3.93 1.71"], "next_states_found": [{"higher_by_eV": {"HSE06": 0.15}, "net_spin_μB": 1, "structure": "One P lies 0.14 Å outwards from a site of S, with 3 Hf at 2.50 (×2) and 2.53 Å. A site of S is empty, and around it Hf–Hf is 3.81 and 3.89 (×2) Å, against 3.65 Å in the perfect sheet. The two sites are 3.55 Å apart. The sheet bends by 0.2 Å across the cell."}]}, {"charge": -1, "method": "HSE06", "net_spin_μB": 0, "structure": "One P lies 0.19 Å outwards and 0.06 Å sideways from a site of S, with 3 Hf at 2.50 Å. A site of S is empty, and around it Hf–Hf is 3.47 and 3.55 (×2) Å, against 3.65 Å in the perfect sheet. The two sites are 3.55 Å apart. The sheet bends by 0.2 Å across the cell.", "Bader_charges_e": ["P -1.35"], "one_electron_levels_in_the_gap_eV": {"HSE06": ["0.08 (×2): filled, 70% on S, 18% on P, 12% on Hf", "1.73: filled, 69% on Hf, 27% on S"]}, "charge_correction_eV": 0.47, "nearest_atoms": ["P -0.94 0.54 1.80", "Hf -0.85 -1.51 0.38", "Hf 0.88 1.50 0.38", "Hf -2.63 1.52 0.25", "Hf 2.70 -1.56 0.29", "S -2.60 -0.56 -1.23", "S -0.81 2.53 -1.23", "S 2.72 -3.58 -1.29", "S 4.46 -0.56 -1.29", "S 2.68 2.53 -1.27", "S -0.85 -3.58 -1.27", "S -4.61 0.50 1.54", "S -2.73 3.74 1.54", "S 0.96 3.74 1.59", "S -2.76 -2.70 1.59", "S 0.96 -2.75 1.68", "S 2.87 0.54 1.68"]}], "lowest_neutral_shapes_of_the_search": [{"method": "r²SCAN+rVV10, roughly, in the small cell", "above_the_lowest_eV": 0.0, "net_spin_μB": 1, "structure": "One P lies 0.05 Å outwards and 0.05 Å sideways from a site of S, with 3 Hf at 2.49 (×2) and 2.52 Å. A site of S is empty, and around it Hf–Hf is 3.99 and 4.15 (×2) Å, against 3.63 Å in the perfect sheet. The two sites are 3.57 Å apart."}, {"method": "r²SCAN+rVV10, roughly, in the small cell", "above_the_lowest_eV": 0.02, "net_spin_μB": 1, "structure": "One P lies 0.09 Å outwards from a site of S, with 3 Hf at 2.48 (×2) and 2.53 Å. A site of S is empty, and around it Hf–Hf is 3.74 and 3.84 (×2) Å, against 3.63 Å in the perfect sheet. The two sites are 3.56 Å apart."}], "run_times": ["r²SCAN+rVV10 single point in our DFT code (36 atoms): 14 s on 4 vCPUs (AMD EPYC).", "r²SCAN+rVV10 rough relaxations of the search, up to eight in turn, in our DFT code, 15 runs (35 atoms): 38 to 929 s each on 4 vCPUs (AMD EPYC 9755).", "relaxations with a learned potential, and not DFT (35 atoms): 6 s on one shared H100.", "r²SCAN+rVV10 single point in our DFT code, 5 runs (107 to 108 atoms): 43 to 216 s each on 16 vCPUs (AMD EPYC, AMD EPYC 9755).", "r²SCAN+rVV10 relaxation in our DFT code, 8 runs (107 atoms): 131 to 441 s each on 16 vCPUs (AMD EPYC 9755, Intel Xeon 6975P-C).", "HSE06 single point in our DFT code (108 atoms): 17 s on one H200.", "HSE06 relaxation in our DFT code, 7 runs (107 atoms): 13 to 27 s each on one H100.", "HSE06 search for a lower electronic state in our DFT code, 4 runs (107 atoms): 37 to 71 s each on one H100.", "r²SCAN+rVV10 search for a lower electronic state in our DFT code, 3 runs (107 atoms): 430 to 515 s each on 16 vCPUs (AMD EPYC 9755).", "screened hybrid single point in our DFT code (108 atoms): 38 s on one H200.", "screened hybrid single point with a search for a lower electronic state in our DFT code, 4 runs (107 atoms): 46 to 130 s each on one H100.", "rev-vdW-DF2 single point in our DFT code (108 atoms): 30 s on 16 vCPUs (AMD EPYC).", "rev-vdW-DF2 relaxation with a search for a lower electronic state in our DFT code, 4 runs (107 atoms): 118 to 442 s each on 16 vCPUs (AMD EPYC 9755).", "r²SCAN+rVV10 spin–orbit single point in our DFT code (108 atoms): 22 s on one H100.", "r²SCAN+rVV10 spin–orbit single point with a search for a lower electronic state in our DFT code, 3 runs (107 atoms): 20 to 43 s each on one H100."]}